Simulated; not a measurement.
{"formula": "Ni5GaB2", "space_group": "Immm", "property": "electric field gradients and quadrupole couplings", "method": {"name": "r²SCAN", "program": "our DFT code", "known_error": "In our tests on 74 crystals, 83 quadrupole couplings of various elements lay typically 10% from the measured ones, and within 25% four times in five, though small ones can be far off."}, "notes": ["The gradients are for atoms at rest. Vzz is the tensor's principal value of largest size. A coupling is the size of eQVzz/h, for the isotope's tabulated quadrupole moment Q (Stone, IAEA, INDC(NDS)-0833, 2021). A site's number counts its element's sites in the structure's order."], "caution": "Some of these results are doubtful; see the notes after them.", "structure": {"cell": {"a": 3.081, "b": 5.038, "c": 10.3}, "sites": [["Ni", "2a", 0, 0, 0], ["Ni", "8l", 0, 0.2545, 0.3474], ["Ga", "2d", 0.5, 0, 0.5], ["B", "4i", 0, 0, 0.1972]], "relaxed_in": "r²SCAN", "starting_structure": "a calculated one from the Alexandria database"}, "values": {"sites": {"Ni1": {"Vzz_1e21_V_per_m2": -1.79, "asymmetry": 0.13, "isotope": "61Ni", "quadrupole_coupling_size_MHz": 7.02, "highest_NQR_line_MHz": 3.52}, "Ni2": {"Vzz_1e21_V_per_m2": -3.18, "asymmetry": 0.22, "isotope": "61Ni", "quadrupole_coupling_size_MHz": 12.5, "highest_NQR_line_MHz": 6.28}, "Ga": {"Vzz_1e21_V_per_m2": -4.18, "asymmetry": 0.19, "Vzz_axis": "along b (towards a neighbouring Ni)", "isotope": "69Ga", "quadrupole_coupling_size_MHz": 17.3, "highest_NQR_line_MHz": 8.69}, "B": {"Vzz_1e21_V_per_m2": -0.31, "asymmetry": 0.25, "isotope": "11B", "quadrupole_coupling_size_MHz": 0.307, "highest_NQR_line_MHz": 0.155}}}, "ground_state": {"method": "r²SCAN", "program": "our DFT code", "energy_above_hull_meV_per_atom": 57, "magnetic_order": "none"}, "notes_on_the_results": {"notes": ["By Löwdin's projections, Ga's p orbital along the axis of Vzz holds 0.88 electrons, and the two across it 0.79 each on average. These counts move charge from anions to cations, so they compare only between sites with like neighbours, and to about 0.03 electron. In our tests an imbalance of under 0.2 electron followed the gradient poorly.", "The gradient at Ni1 and Ni2 is less sure than the known error says. In our repeats of gradients over 0.3 × 10²¹ V/m² that passed our other checks, our DFT code's and VASP's sizes differed by over a quarter at 17 of 48 sites of Ni and 12 of 44 of Ir, against 4% of all others.", "At Ni1, Ni2 and B, a coarser mesh of k-points may change the gradient by up to a quarter, or by 0.04 × 10²¹ V/m² where it is small."]}, "run_times": {"this_property": ["Our DFT code, r²SCAN single point with electric field gradients, 2 runs (8 atoms): 22 s (3,000 k-points) and 27 s (5,184 k-points) on 16 vCPUs (AMD EPYC).", "Our DFT code, r²SCAN single point (8 atoms, 1,080 k-points): 45 s on 4 vCPUs (Intel Xeon).", "Together these used 16 vCPU-minutes."]}}